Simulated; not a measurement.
{"formula": "RbKCuAs", "space_group": "P2_1/m", "property": "refractive index and optical absorption", "method": {"name": "r²SCAN+rVV10 by independent particles, moved to HSE06's gap, without excitons, local fields, phonons or spin–orbit coupling", "program": "dft", "known_error": "In our tests on 54 crystals with direct gaps over 1.2 eV, it missed the refractive index measured below the gap by 3% on average, while Abbe numbers were about a quarter too high, and absorption near the edge was often only half the measured."}, "notes": ["The onsets share the error of HSE06's gap. In our tests on 80 compounds of Cu or Ag, HSE06 missed the measured gap by 0.35 eV on average, and was usually too narrow.", "The remaining notes are on the crystal's structure and ground state.", "The gap in r²SCAN+rVV10 is typically 20 to 30% too narrow, by our tests."], "caution": "Some of these results are doubtful; see the notes after them.", "values": {"refractive_index_at_long_wavelengths": 2.45, "electronic_permittivity": 6.01, "refractive_index_at_589_nm": 2.9, "refractive_index_at_589_nm_by_polarisation": {"at 33° from a": 2.5, "at 50° from c": 2.89, "along b": 3.26}, "birefringence_at_long_wavelengths": 0.36, "birefringence_at_589_nm": 0.758, "abbe_number": null, "onset_of_direct_absorption_at_1_per_μm_eV": 2.2, "onset_above_band_gap_eV": 0.34, "onset_of_direct_absorption_at_10_per_μm_eV": 2.45, "direct_absorption_at_589_nm_per_μm": 0.4, "efficiency_of_an_ideal_solar_cell_0.5_μm_thick_by_direct_absorption_percent": 18.1}, "structure": {"cell": {"a": 6.058, "b": 5.874, "c": 6.719, "beta": 107.31}, "sites": [["Rb", "2e", 0.4505, 0.25, 0.8239], ["K", "2e", 0.8007, 0.25, 0.5027], ["Cu", "2a", 0, 0, 0], ["As", "2e", 0.2127, 0.25, 0.2516]], "relaxed_in": "r²SCAN+rVV10", "starting_structure": "a calculated one from the Open Quantum Materials Database"}, "ground_state": {"method": "r²SCAN+rVV10", "program": "dft", "energy_above_hull_meV_per_atom": 0, "magnetic_order": "none"}, "notes_on_the_results": {"notes": ["Every transition is moved up by 0.57 eV, which makes the least direct gap 1.86 eV, as in HSE06. That is also its band gap.", "The transition across r²SCAN+rVV10's least direct gap, at Γ, is weak: its Kane energy 2|p|²/m is 0.18 eV, as a mean over polarisations. The first transition at that point whose mean Kane energy is 1 eV or more lies 0.37 eV higher.", "Direct absorption that is under 1 per μm, but can still matter in a thick piece, begins at the least direct gap of 1.86 eV.", "Some polarisation reaches 1 per μm at 1.94 eV, and at 2.54 eV all of them do, a spread of 0.60 eV. The first polarisation lies at 18° from c and the last at 40° from a, 86° apart.", "Up to 9 eV, the mean ε₂, smoothed by 0.1 eV, has peaks of 7.4 at 3.1 eV, 10 at 3.9 eV and 7.0 at 4.7 eV.", "Light of 589 nm lies above the direct gap, so the index there is the real part of a complex one, which we haven't tested and which can change fast with the wavelength. The mean index rises by 0.3301 from 656 to 486 nm, for an Abbe number of 5.8, which doesn't count, since the crystal absorbs at or near those wavelengths.", "Sunlight (AM1.5G) offers 18.1 mA/cm² above the band gap of 1.86 eV, of which a film 500 nm thick on a mirror, with no reflection at its front, absorbs 12.7. With only the radiative loss of a perfect absorber with that gap, a film's efficiency would be 18.1%."]}, "run_times": {"this_property": ["HSE06 single point with band energies (8 atoms, 80 k-points, bands at 5 k-points): 30 s on 16 vCPUs (Intel Xeon).", "r²SCAN+rVV10 single point with independent-particle optics (8 atoms, 72 k-points, 36-point k-mesh for the optics, 93 bands, k·p interpolation between the k-points): 66 s on 4 vCPUs (Intel Xeon).", "r²SCAN+rVV10 single point with independent-particle optics (8 atoms, 72 k-points, 1 k-point for the optics, 14 empty bands): 33 s on 4 vCPUs (Intel Xeon).", "Together these used 15 vCPU-minutes."]}}